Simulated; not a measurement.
{"formula": "Al2Te5", "space_group": "C2/m", "property": "spin–orbit splittings at the band edges", "method": {"name": "r²SCAN with spin–orbit coupling", "program": "dft", "known_error": "In our tests on 11 semiconductors with no atom heavier than tellurium, r²SCAN's split-off energies were typically 5% under the measured ones (in Carrier and Wei, arXiv:cond-mat/0403409), while its gaps are usually too narrow, and its spin splittings have had only one test against measurement (Sakano et al., arXiv:1205.3005)."}, "notes": ["The bands, and so the gap, were made self-consistent with spin–orbit coupling, with no atom moved.", "The crystal has an inversion, which with time reversal keeps every level twofold, so no band's spins are split.", "Coordinates of k are in the reciprocal axes of the conventional cell.", "The remaining notes are on the crystal's structure and ground state.", "Without spin–orbit coupling, a narrow gap in r²SCAN+rVV10 of a compound of Sb, Te, Hg or Tl can be too wide as well as too narrow."], "values": {"r²SCAN_gap_without_the_coupling_eV": 1.19, "r²SCAN_gap_with_the_coupling_eV": 1.16, "valence_top_at": "zone-boundary point k = (0, 0, 0.5)", "conduction_bottom_at": "zone-boundary point k = (1, 0, −0.5)", "valence_spin_splitting_meV": 0, "valence_spin_splitting_coefficient_α_eV_Å": 0, "conduction_spin_splitting_meV": 0, "conduction_spin_splitting_coefficient_α_eV_Å": 0}, "structure": {"cell": {"a": 13.706, "b": 4.168, "c": 9.944, "beta": 126.8}, "sites": [["Al", "4i", 0.3726, 0, 0.5972], ["Te", "2a", 0, 0, 0], ["Te", "4i", 0.182, 0, 0.607], ["Te", "4i", 0.4116, 0, 0.1242]], "relaxed_in": "r²SCAN+rVV10", "starting_structure": "a calculated one from the Materials Project"}, "ground_state": {"method": "r²SCAN+rVV10", "program": "dft", "energy_above_hull_meV_per_atom": 0, "magnetic_order": "none"}, "notes_on_the_results": {"notes": ["Without the coupling, neither edge is a threefold level that lies clear of the other bands, so no split-off energy is given."]}, "run_times": {"this_property": ["r²SCAN single point, 2 runs (7 atoms): 4 s (48 k-points) and 8 s (180 k-points) on 4 vCPUs (AMD EPYC).", "r²SCAN single point with band energies, 3 runs (7 atoms, 48 k-points): from 3 s (bands at 10 k-points) to 11 s (bands at 91 k-points) on 4 vCPUs (AMD EPYC), summing to 21 s.", "r²SCAN+SOC single point with band energies (7 atoms, 48 k-points, with a search for the band edges): 3.2 min on 16 vCPUs (AMD EPYC).", "Together these used 53 vCPU-minutes."]}}